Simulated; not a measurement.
{"formula": "Li7Nb8O24", "space_group": "P1", "property": "relaxed structure and formation energy", "method": {"name": "r²SCAN", "program": "dft", "known_error": "On oxides and halides in our tests, it missed measured formation enthalpies by 0.07 eV per atom and volumes by 1% on average. Its competing phases and elements may have used any of our builds. Put on one zero, their energies agreed within 0.13 meV per atom in nine of ten, but about one magnetic run in fifty ended in another state."}, "notes": ["A learned potential took the relaxation's first steps, and DFT finished it. No distortion of lower symmetry was looked for, except any that an order of spins or orbitals brings, so the crystal may be unstable against one.", "The hull is built from a list of measured and predicted phases of these elements, in the same method. Most of those were relaxed by a learned potential and then loosely by DFT, which in a few left the potential's cell as it was.", "In our tests the cohesive energies of 22 transition metals missed by 0.4 eV per atom on average, and a compound carries its elements' errors in proportion.", "A label such as Li1 counts that element's sites, in the structure's order.", "The formation energy is relative to bcc Li, bcc Nb and O₂ molecules.", "Where the moments lie on non-metals, the gap in r²SCAN can be far narrower than a hybrid functional's.", "r²SCAN can choose the wrong magnetic order, or give one to a crystal that really has none."], "caution": "Some of these results are doubtful; see the notes after them.", "structure": {"cell": {"a": 7.524, "b": 9.14, "c": 13.611, "alpha": 90.1, "beta": 75.2, "gamma": 70.89}, "sites": [["Li", "1a", 0, 0, 0], ["Li", "1a", -0.0001, 0.5015, 0.4993], ["Li", "1a", 0.1276, 0.1263, 0.6286], ["Li", "1a", 0.1251, 0.6292, 0.1229], ["Li", "1a", 0.2466, 0.2593, 0.2531], ["Li", "1a", 0.2623, 0.7518, 0.7479], ["Li", "1a", 0.3673, 0.8811, 0.377], ["Li", "1a", 0.3796, 0.3793, 0.8738], ["Li", "1a", 0.4938, 0.0098, -0.0038], ["Li", "1a", 0.4925, 0.5184, 0.502], ["Li", "1a", 0.6269, 0.6227, 0.124], ["Li", "1a", 0.6116, 0.1341, 0.6318], ["Li", "1a", 0.8818, 0.3743, 0.876], ["Li", "1a", 0.8867, 0.878, 0.3785], ["Nb", "1a", 0.0046, 0.8464, 0.5741], ["Nb", "1a", 0.0076, 0.3505, 0.0737], ["Nb", "1a", 0.1353, 0.9804, 0.1966], ["Nb", "1a", 0.1344, 0.4837, 0.6989], ["Nb", "1a", 0.259, 0.1044, 0.821], ["Nb", "1a", 0.2602, 0.6051, 0.3203], ["Nb", "1a", 0.3752, 0.7324, 0.9485], ["Nb", "1a", 0.3729, 0.2353, 0.4558], ["Nb", "1a", 0.5065, 0.3577, 0.0699], ["Nb", "1a", 0.5077, 0.8552, 0.5717], ["Nb", "1a", 0.6429, 0.483, 0.696], ["Nb", "1a", 0.6274, 1.0112, 0.2071], ["Nb", "1a", 0.7582, 0.11, 0.8199], ["Nb", "1a", 0.7558, 0.6201, 0.3174], ["Nb", "1a", 0.8678, 0.2491, 0.4304], ["Nb", "1a", 0.8848, 0.7272, 0.9382], ["O", "1a", 0.0105, 0.6486, 0.6039], ["O", "1a", 0.0363, 0.6748, 0.803], ["O", "1a", 0.0537, 0.205, 0.964], ["O", "1a", 0.0765, 0.2206, 0.1721], ["O", "1a", 0.0816, 0.7471, 0.9988], ["O", "1a", 0.1122, 0.2757, 0.4042], ["O", "1a", 0.1294, 0.7828, 0.2337], ["O", "1a", 0.1414, 0.8034, 0.4328], ["O", "1a", 0.1777, 0.3294, 0.5881], ["O", "1a", 0.1963, 0.3448, 0.7964], ["O", "1a", 0.21, 0.8648, 0.6231], ["O", "1a", 0.2409, 0.3986, 0.0294], ["O", "1a", 0.2554, 0.908, 0.8588], ["O", "1a", 0.2667, 0.9303, 0.0576], ["O", "1a", 0.3027, 0.4547, 0.2145], ["O", "1a", 0.3154, 0.4721, 0.4226], ["O", "1a", 0.341, 0.9889, 0.2471], ["O", "1a", 0.3703, 0.5186, 0.6524], ["O", "1a", 0.3719, 0.0359, 0.4841], ["O", "1a", 0.3926, 0.0515, 0.6811], ["O", "1a", 0.4313, 0.5867, 0.839], ["O", "1a", 0.4313, 0.5964, 0.0491], ["O", "1a", 0.4641, 0.1166, 0.8719], ["O", "1a", 0.4914, 0.6517, 0.278], ["O", "1a", 0.5069, 0.1804, 0.3102], ["O", "1a", 0.5089, 0.1541, 0.1071], ["O", "1a", 0.5478, 0.7137, 0.4604], ["O", "1a", 0.5578, 0.7164, 0.6678], ["O", "1a", 0.5904, 0.2369, 0.4998], ["O", "1a", 0.6092, 0.7824, 0.9245], ["O", "1a", 0.622, 0.29, 0.7359], ["O", "1a", 0.6432, 0.3025, 0.931], ["O", "1a", 0.6873, 0.8239, 0.0937], ["O", "1a", 0.694, 0.8507, 0.2954], ["O", "1a", 0.7117, 0.3768, 0.1145], ["O", "1a", 0.7428, 0.8983, 0.5288], ["O", "1a", 0.7448, 0.4207, 0.3631], ["O", "1a", 0.7743, 0.4232, 0.5575], ["O", "1a", 0.8056, 0.9805, 0.7012], ["O", "1a", 0.8178, 0.9716, 0.9174], ["O", "1a", 0.8447, 0.4831, 0.7504], ["O", "1a", 0.8727, 0.0206, 0.1511], ["O", "1a", 0.8875, 0.5331, 0.9783], ["O", "1a", 0.8936, 0.5542, 0.1806], ["O", "1a", 0.9303, 0.0772, 0.3394], ["O", "1a", 0.9586, 0.098, 0.5412], ["O", "1a", 0.961, 0.6185, 0.3721], ["O", "1a", 0.9943, 0.1523, 0.7807]], "relaxed_in": "r²SCAN", "before_relaxation": {"source": "a calculated one from the Materials Project", "space_group": "P1", "cell": {"a": 7.677, "b": 9.293, "c": 13.865, "alpha": 89.99, "beta": 75.04, "gamma": 70.72}, "sites": [["Li", "1a", 0, 0, 0], ["Li", "1a", 0, 0.4983, 0.4998], ["Li", "1a", 0.1199, 0.1265, 0.6258], ["Li", "1a", 0.1216, 0.6269, 0.1254], ["Li", "1a", 0.2535, 0.2516, 0.2529], ["Li", "1a", 0.2533, 0.7523, 0.7504], ["Li", "1a", 0.3717, 0.8778, 0.3773], ["Li", "1a", 0.3729, 0.3784, 0.876], ["Li", "1a", 0.4998, 0.0004, 0.0026], ["Li", "1a", 0.4998, 0.5024, 0.502], ["Li", "1a", 0.624, 0.6284, 0.126], ["Li", "1a", 0.6259, 0.1296, 0.6271], ["Li", "1a", 0.8771, 0.3741, 0.8789], ["Li", "1a", 0.8787, 0.8724, 0.378], ["Nb", "1a", 0.003, 0.8506, 0.5743], ["Nb", "1a", 0.0041, 0.3502, 0.0756], ["Nb", "1a", 0.1298, 0.9784, 0.1974], ["Nb", "1a", 0.1307, 0.4782, 0.6974], ["Nb", "1a", 0.2576, 0.1041, 0.8222], ["Nb", "1a", 0.2577, 0.6042, 0.322], ["Nb", "1a", 0.374, 0.7319, 0.9488], ["Nb", "1a", 0.3776, 0.2305, 0.4483], ["Nb", "1a", 0.5017, 0.3561, 0.0717], ["Nb", "1a", 0.5026, 0.8569, 0.5719], ["Nb", "1a", 0.6354, 0.483, 0.6994], ["Nb", "1a", 0.6362, 0.9829, 0.1982], ["Nb", "1a", 0.754, 0.1081, 0.8214], ["Nb", "1a", 0.7552, 0.6075, 0.3225], ["Nb", "1a", 0.8798, 0.2285, 0.4425], ["Nb", "1a", 0.8805, 0.7293, 0.9423], ["O", "1a", 0.0104, 0.652, 0.6072], ["O", "1a", 0.0301, 0.6707, 0.8079], ["O", "1a", 0.0497, 0.2064, 0.9656], ["O", "1a", 0.0755, 0.2168, 0.1717], ["O", "1a", 0.0791, 0.7459, 0.9991], ["O", "1a", 0.1106, 0.2755, 0.4061], ["O", "1a", 0.128, 0.7806, 0.2348], ["O", "1a", 0.1396, 0.8003, 0.4343], ["O", "1a", 0.1731, 0.3302, 0.5897], ["O", "1a", 0.1892, 0.3428, 0.7979], ["O", "1a", 0.2036, 0.8692, 0.6247], ["O", "1a", 0.2359, 0.3992, 0.0317], ["O", "1a", 0.2494, 0.9086, 0.861], ["O", "1a", 0.2628, 0.9271, 0.0583], ["O", "1a", 0.3003, 0.4561, 0.2153], ["O", "1a", 0.3122, 0.4692, 0.4227], ["O", "1a", 0.3375, 0.9839, 0.2466], ["O", "1a", 0.3669, 0.5145, 0.6551], ["O", "1a", 0.3702, 0.0347, 0.4885], ["O", "1a", 0.3926, 0.0491, 0.6839], ["O", "1a", 0.4252, 0.585, 0.8401], ["O", "1a", 0.4261, 0.5972, 0.0496], ["O", "1a", 0.4586, 0.1152, 0.8748], ["O", "1a", 0.4896, 0.6484, 0.2813], ["O", "1a", 0.4988, 0.168, 0.3104], ["O", "1a", 0.5044, 0.1589, 0.111], ["O", "1a", 0.5438, 0.7136, 0.4627], ["O", "1a", 0.547, 0.7137, 0.6684], ["O", "1a", 0.5846, 0.2397, 0.497], ["O", "1a", 0.6081, 0.7749, 0.9194], ["O", "1a", 0.6179, 0.2884, 0.7389], ["O", "1a", 0.6371, 0.302, 0.9329], ["O", "1a", 0.677, 0.8328, 0.0921], ["O", "1a", 0.6908, 0.8467, 0.2986], ["O", "1a", 0.7092, 0.3782, 0.1135], ["O", "1a", 0.7388, 0.8948, 0.5322], ["O", "1a", 0.7467, 0.4194, 0.3723], ["O", "1a", 0.7709, 0.4214, 0.5621], ["O", "1a", 0.8016, 0.9729, 0.708], ["O", "1a", 0.8114, 0.9704, 0.9203], ["O", "1a", 0.8395, 0.4826, 0.7513], ["O", "1a", 0.8712, 0.0172, 0.1529], ["O", "1a", 0.8819, 0.5342, 0.9831], ["O", "1a", 0.891, 0.5478, 0.1847], ["O", "1a", 0.9321, 0.0741, 0.3397], ["O", "1a", 0.9378, 0.0967, 0.5445], ["O", "1a", 0.9593, 0.6193, 0.3736], ["O", "1a", 0.9891, 0.1494, 0.7833]]}}, "values": {"formation_energy_eV_per_atom": -2.73, "energy_above_hull_meV_per_atom": 41, "cohesive_energy_eV_per_atom": 6.08, "band_gap_eV": 1.08, "density_g_per_cm3": 4.59, "volume_Å3_per_atom": 10.91, "magnetic_order": "ferromagnetic", "kind_of_order_is_decided_in_this_method": false, "net_moment_μB_per_formula_unit": 1.0, "dimensions_of_bonding": 3, "is_polar": true, "nearest_neighbours_Å": {"Nb–O": 1.84, "Li–O": 1.98}, "neighbours": {"Li1, Li2, Li3, Li4, Li5, Li6, Li8, Li11, Li13 and Li14": "6 O at 1.99 to 2.35 Å [LiO₆ octahedron, uneven bonds, angles 72 to 113°]", "Li7, Li9 and Li10": "6 O at 1.98 to 2.48 Å [LiO₆ octahedron, uneven bonds, angles 68 to 115°]", "Li12": "6 O (4 at 2.00 to 2.09 and 2 at 2.34 to 2.50 Å) [LiO₆ octahedron, uneven bonds, angles 68 to 114°]", "Nb1, Nb2, Nb4, Nb5, Nb7, Nb8, Nb9, Nb11, Nb12, Nb13, Nb14, Nb15 and Nb16": "6 O at 1.84 to 2.27 Å [NbO₆ octahedron, uneven bonds, angles 74 to 104°]", "Nb3, Nb6 and Nb10": "6 O (3 at 1.85 to 1.89 and 3 at 2.12 to 2.17 Å) [NbO₆ octahedron, uneven bonds, angles 79 to 102°]", "O1, O4, O28, O35, O41, O42 and O45": "2 Nb (1 at 1.84 to 1.85 and 1 at 2.08 to 2.14 Å) and 1 Li at 1.99 to 2.13 Å", "O2, O25, O30, O37 and O39": "2 Nb at 1.87 to 2.05 Å and 1 Li at 2.02 to 2.24 Å", "O3, O6, O7, O8, O10, O11, O13, O14, O16, O19, O20, O21, O24, O27, O31, O32, O44 and O47": "2 Nb (1 at 1.86 to 1.91 and 1 at 2.11 to 2.17 Å) and 2 Li at 2.00 to 2.27 Å", "O5, O9, O12, O22, O34 and O48": "2 Nb at 1.89 to 2.12 Å and 2 Li at 2.03 to 2.35 Å", "O15, O17, O18, O23, O36, O38, O40 and O43": "2 Nb (1 at 1.85 to 1.89 and 1 at 2.12 to 2.22 Å) and 2 Li (1 at 1.98 to 2.06 and 1 at 2.27 to 2.34 Å)", "O26 and O29": "2 Nb at 1.88 to 2.10 Å and 2 Li (1 at 2.05 and 1 at 2.35 to 2.43 Å)", "O33 and O46": "2 Li (1 at 2.02 to 2.05 and 1 at 2.48 to 2.50 Å) and 2 Nb at 2.14 to 2.27 Å"}, "shortest_distances_of_other_pairs_Å": {"Li–Nb": 2.93, "Li–Li": 3.62, "Nb–Nb": 3.63}, "lowest_mixture_of_other_formulas": [{"formula": "LiNbO3", "space_group": "R3c", "share_of_atoms": 0.833, "formation_energy_eV_per_atom": -2.797, "structure_is_from": "the Materials Project"}, {"formula": "LiNb3O8", "space_group": "P2_1/c", "share_of_atoms": 0.154, "formation_energy_eV_per_atom": -2.864, "structure_is_from": "the Materials Project"}, {"formula": "O2", "space_group": "C2/m", "share_of_atoms": 0.013, "formation_energy_eV_per_atom": -0.028, "structure_is_from": "the Materials Project"}], "energy_above_that_mixture_meV_per_atom": 41}, "notes_on_the_results": {"notes": ["Another state ties with parallel spins, which are shown by convention.", "The lowest orders that were compared lie within 1 meV per magnetic atom of each other, so in this method the crystal would order only below about 10 K, if at all, unless other pairs of spins couple more strongly.", "Through its 6 O, each Li shares a face with 1 Nb, edges with 3 Nb, and corners with 4 to 6 Li (Li–O–Li 116 to 125°) and 3 Nb. Through its 6 O, each Nb shares a face with 0 to 1 Li, edges with 2 to 3 Li, and corners with 2 to 3 Li and 6 Nb (Nb–O–Nb 133 to 148°).", "The magnetic order is undecided, since the lowest states are too close to rank with confidence.", "Whether the band gap is direct is left open, since the calculated cell is nearly 8 copies of a smaller one, whose bands it folds together."]}, "run_times": {"relaxation_and_ground_state": ["The learned potential PET-MAD, first guess at the structure, which DFT may not use (78 atoms): 51 s on 4 vCPUs (AMD EPYC).", "r²SCAN single point, 28 runs: from 30 s (78 atoms, 12 k-points, light settings) to 4.0 min (78 atoms, 126 k-points) on 16 vCPUs, summing to 41 min.", "r²SCAN relaxation, 3 runs (78 atoms): from 69 s (12 k-points, 9 steps) to 21 min (60 k-points, spin-polarised, 18 steps) on 16 vCPUs (AMD EPYC), summing to 24 min.", "r²SCAN single point, 2 runs (156 atoms, 32 k-points, spin-polarised): 7.9 to 10 min each on 16 vCPUs (AMD EPYC).", "r²SCAN single point with band energies, 2 runs (78 atoms, 64 k-points, spin-polarised): 3.9 min (bands at 15 k-points) and 5.5 min (bands at 64 k-points) on 16 vCPUs (AMD EPYC).", "Together these used 25 vCPU-hours."]}}